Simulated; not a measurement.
{"material": "amorphous Nb₀.₈Hf₀.₂O₁.₇₅N₀.₄₄ on GaN", "family": "amorphous insulators on GaN and silicon carbide", "design": {"channel": "GaN", "host": "Nb", "guest": "Hf", "share": 0.2, "nitrogen": 0.2}, "what": "one cell of amorphous Nb₀.₈Hf₀.₂O₁.₇₅N₀.₄₄", "formula": "Hf6Nb25N13O55", "method": "Quenched from the melt with the learned potential PET-MAD, which also gave the vibrations, and relaxed with its cell in r²SCAN (our DFT code). The gap with vibrations is from one snapshot, so its difference from the gap at rest is noisy. A gap is at Γ. It passes over one filled level for every 20 anions, and up to as many empty ones that are spread over fewer than ten atoms. The number of empty levels that are passed over is 1 in r²SCAN, 0 in HSE06, and in dielectric-dependent PBE0 0 at rest and 1 in the snapshot. So those four gaps may not all end on the same level. With no empty level passed over in each, and the same filled ones, the gaps would be 2.76, 3.61, 4.00 and 3.59 eV. Our DFT code is version 0.2.0, and VASP is version 6.6.1, in our patched build r10. PET-MAD gives forces in two ways, as the gradient of its energy and by a quicker direct prediction, which needn't agree with it. This cell was quenched with the gradient, and the glasses in the method's own check against measurements with the direct forces. The optical permittivity is from r²SCAN in VASP.", "check_against_measurements": {"summary": "Barriers for holes were compared with 18 photoemission values from three groups, mostly of simple oxides on GaN. A change of insulator within one group's values was 0.63 eV off, against 1.03 eV for predicting no change, but among the metal oxides alone it was hardly better than predicting no change. Barriers for electrons failed the same check (1.6 eV off, no better than no change), and oxynitrides, the interface's own dipole and the other properties are unchecked.", "properties": {"barrier for holes": {"bar": "missed, with an error in a change of 0.63 eV, where 0.5 was allowed and predicting no change gives 1.03", "least_change_taken_as_resolved": "0.65 eV"}}, "failed": {"barrier for electrons": "an error in a change of 1.63 eV, against a bar of 0.50 and 1.60 for predicting no change"}}, "known_limit": "Against 12 measured cases on GaN and SiC, ten of this method's conduction edges were within about 0.8 eV, as often high as low. MgO's was about 3 eV too low, and that of an oxide of Al and Ti 1.5 eV too high. So a change in the barrier for electrons between insulators was no better than predicting none.", "caveats": ["By our own rule, a cell is partly crystallised if its cations' strongest Bragg peak is over half a perfect crystal's. Glassy ones have 0.15 to 0.4 of it, and some lie between.", "The hybrid's gaps of these glasses can miss those of real films by about 2 eV either way. Silica's is 9.9 eV against a measured 8.9 (Afanas'ev and Stesmans, 2000), and MgO's barriers on GaN are 2.3 eV for holes and 0.1 for electrons, against a measured 1.2 and 2.8 (Supardan and colleagues, 2019)."], "quench_ps": 13.8, "partly_crystallised": false, "density_g_cm3": 4.872, "optical_permittivity_zz": 4.909, "gap_ev": {"r2scan": 2.83, "hse06": 3.614, "dielectric_dependent_pbe0": 4.0, "dielectric_dependent_pbe0_with_vibrations": 3.8}, "cations": {"Hf": {"anions_around": 6.0, "median_bond_angstrom": 2.128}, "Nb": {"anions_around": 5.36, "median_bond_angstrom": 1.953}}, "largest_force_left_ev_angstrom": 0.059, "structure_from_learned_potential": {"lattice_angstrom": [[11.527, 0.0, 0.0], [0.0, 11.527, 0.0], [0.0, 0.0, 11.527]], "sites_fractional": [["O", 0.4342, 0.0212, 0.2385], ["Nb", 0.0806, 0.5679, 0.1101], ["N", 0.6966, 0.3424, 0.4723], ["O", 0.6742, 0.2148, 0.6794], ["Nb", 0.3592, 0.6875, 0.4452], ["O", 0.3972, 0.6243, 0.2793], ["N", 0.2354, 0.5959, 0.0805], ["Nb", 0.3959, 0.2973, 0.1304], ["O", 0.3533, 0.1823, 0.0272], ["O", 0.9322, 0.8835, 0.3713], ["Nb", 0.0531, 0.2628, 0.6072], ["O", 0.636, 0.745, 0.2132], ["O", 0.8184, 0.6781, 0.3325], ["O", 0.4704, 0.3917, 0.8613], ["N", 0.6243, 0.7405, 0.7066], ["Nb", 0.7527, 0.6027, 0.1844], ["Nb", 0.9765, 0.2206, 0.2404], ["Nb", 0.8114, 0.4239, 0.5504], ["N", 0.2846, 0.7143, 0.5992], ["Nb", 0.3069, 0.1031, 0.8738], ["O", 0.2839, 0.5302, 0.4547], ["O", 0.6503, 0.9702, 0.7303], ["O", 0.2862, 0.3161, 0.2441], ["Hf", 0.6779, 0.3482, 0.2842], ["N", 0.3563, 0.7022, 0.8612], ["O", 0.6374, 0.0329, 0.5065], ["O", 0.6816, 0.1719, 0.3462], ["O", 0.4529, 0.8563, 0.7385], ["O", 0.9027, 0.5498, 0.1801], ["O", 0.6884, 0.3521, 0.9172], ["O", 0.1463, 0.9444, 0.1832], ["N", 0.7315, 0.585, 0.5597], ["Hf", 0.2051, 0.3854, 0.3794], ["N", 0.8868, 0.2743, 0.609], ["N", 0.7225, 0.8259, 0.4985], ["N", 0.3263, 0.1995, 0.745], ["O", 0.9215, 0.2821, 0.8797], ["O", 0.1358, 0.1195, 0.5854], ["O", 0.0967, 0.3005, 0.7517], ["Nb", 0.9874, 0.6009, 0.3533], ["Nb", 0.6272, 0.0133, 0.8826], ["Nb", 0.7012, 0.8461, 0.1041], ["Hf", 0.179, 0.566, 0.6029], ["O", 0.0701, 0.263, 0.3663], ["O", 0.7804, 0.4451, 0.7256], ["N", 0.5462, 0.2607, 0.1899], ["Nb", 0.0194, 0.6863, 0.8296], ["O", 0.6559, 0.5307, 0.3283], ["Nb", 0.9911, 0.8903, 0.221], ["Nb", 0.2905, 0.1076, 0.5181], ["O", 0.8685, 0.8842, 0.1148], ["O", 0.8666, 0.7085, 0.7751], ["O", 0.9039, 0.4733, 0.4264], ["O", 0.854, 0.0784, 0.496], ["O", 0.1175, 0.7974, 0.7768], ["O", 0.2291, 0.3673, 0.9225], ["O", 0.0508, 0.2372, 0.1004], ["Nb", 0.2959, 0.9313, 0.2534], ["Hf", 0.5643, 0.8921, 0.5982], ["O", 0.7467, 0.1278, 0.8789], ["O", 0.3541, 0.8178, 0.1412], ["O", 0.4284, 0.4491, 0.0836], ["Hf", 0.591, 0.0862, 0.2208], ["O", 0.1133, 0.4023, 0.5396], ["O", 0.6529, 0.0181, 0.0722], ["O", 0.249, 0.0446, 0.3761], ["O", 0.2999, 0.4697, 0.6854], ["Nb", 0.7725, 0.2783, 0.8089], ["O", 0.3113, 0.2597, 0.4743], ["O", 0.0211, 0.681, 0.989], ["O", 0.0457, 0.4427, 0.0158], ["O", 0.4811, 0.0683, 0.8867], ["O", 0.2911, 0.8174, 0.3669], ["O", 0.0594, 0.6425, 0.4898], ["Nb", 0.0749, 0.2915, 0.9385], ["N", 0.6147, 0.8464, 0.9483], ["Nb", 0.5279, 0.7345, 0.8547], ["O", 0.9458, 0.0658, 0.2453], ["Nb", 0.7246, 0.1773, 0.5288], ["O", 0.5139, 0.6412, 0.0198], ["O", 0.7004, 0.9482, 0.2712], ["O", 0.7663, 0.6969, 0.0507], ["O", 0.1499, 0.1464, 0.9192], ["O", 0.0357, 0.73, 0.2317], ["Nb", 0.2951, 0.8004, 0.753], ["Nb", 0.7821, 0.9487, 0.4158], ["Nb", 0.7327, 0.6246, 0.7261], ["Nb", 0.3794, 0.6548, 0.1238], ["O", 0.6785, 0.4626, 0.1259], ["Hf", 0.5727, 0.4714, 0.9796], ["O", 0.269, 0.9574, 0.8218], ["O", 0.6279, 0.5829, 0.8535], ["N", 0.1016, 0.5058, 0.279], ["O", 0.8376, 0.3042, 0.2358], ["O", 0.4098, 0.0048, 0.5609], ["Nb", 0.6707, 0.671, 0.4342], ["O", 0.0737, 0.5605, 0.7482], ["Nb", 0.3289, 0.3599, 0.7956], ["N", 0.5131, 0.7294, 0.4796]]}, "structure_after_r2scan": {"lattice_angstrom": [[11.576, 0.197, -0.268], [0.197, 11.717, -0.083], [-0.268, -0.083, 11.206]], "sites_fractional": [["O", 0.4273, 0.0176, 0.2436], ["Nb", 0.08, 0.5737, 0.11], ["N", 0.6967, 0.3472, 0.4643], ["O", 0.6807, 0.2162, 0.6711], ["Nb", 0.3593, 0.6812, 0.4464], ["O", 0.4, 0.6273, 0.2769], ["N", 0.2283, 0.606, 0.0806], ["Nb", 0.3831, 0.3114, 0.0972], ["O", 0.3601, 0.157, 0.0392], ["O", 0.9256, 0.8861, 0.3717], ["Nb", 0.0639, 0.274, 0.6078], ["O", 0.6414, 0.7488, 0.228], ["O", 0.8234, 0.6708, 0.3355], ["O", 0.4552, 0.3547, 0.8952], ["N", 0.6304, 0.7418, 0.7172], ["Nb", 0.7529, 0.6022, 0.1824], ["Nb", 0.9727, 0.2171, 0.2448], ["Nb", 0.8132, 0.4246, 0.5462], ["N", 0.2882, 0.7078, 0.6024], ["Nb", 0.3053, 0.0994, 0.8802], ["O", 0.2938, 0.5238, 0.4538], ["O", 0.658, 0.9627, 0.7361], ["O", 0.2924, 0.3272, 0.2279], ["Hf", 0.6676, 0.3527, 0.2724], ["N", 0.3567, 0.7047, 0.8737], ["O", 0.6451, 0.0326, 0.508], ["O", 0.6438, 0.182, 0.3435], ["O", 0.4493, 0.8476, 0.7349], ["O", 0.9007, 0.5447, 0.174], ["O", 0.686, 0.3543, 0.9123], ["O", 0.1428, 0.9312, 0.184], ["N", 0.7303, 0.5855, 0.5574], ["Hf", 0.2124, 0.3839, 0.3727], ["N", 0.8995, 0.279, 0.6], ["N", 0.7169, 0.8236, 0.4963], ["N", 0.3202, 0.1929, 0.7399], ["O", 0.9273, 0.2768, 0.8696], ["O", 0.1368, 0.1309, 0.5861], ["O", 0.1175, 0.3228, 0.7624], ["Nb", 0.987, 0.5987, 0.3573], ["Nb", 0.6286, 0.0206, 0.8869], ["Nb", 0.6954, 0.8496, 0.1112], ["Hf", 0.1933, 0.5606, 0.6076], ["O", 0.0755, 0.2654, 0.367], ["O", 0.7795, 0.4384, 0.7237], ["N", 0.5377, 0.2736, 0.1599], ["Nb", 0.0262, 0.6907, 0.8267], ["O", 0.6557, 0.5345, 0.3208], ["Nb", 0.9885, 0.8869, 0.223], ["Nb", 0.297, 0.1108, 0.5271], ["O", 0.8604, 0.8873, 0.115], ["O", 0.8731, 0.6897, 0.764], ["O", 0.9088, 0.4729, 0.428], ["O", 0.8488, 0.0893, 0.47], ["O", 0.1172, 0.8042, 0.7773], ["O", 0.2454, 0.3479, 0.9576], ["O", 0.0398, 0.2477, 0.1034], ["Nb", 0.2951, 0.9251, 0.2552], ["Hf", 0.5668, 0.8928, 0.6023], ["O", 0.745, 0.1327, 0.8836], ["O", 0.3569, 0.8157, 0.1428], ["O", 0.424, 0.4723, 0.0849], ["Hf", 0.5653, 0.0995, 0.2061], ["O", 0.1268, 0.4049, 0.5387], ["O", 0.6486, 0.0248, 0.071], ["O", 0.2495, 0.0369, 0.3875], ["O", 0.3171, 0.4619, 0.6958], ["Nb", 0.7711, 0.2766, 0.809], ["O", 0.3187, 0.2538, 0.4702], ["O", 0.0142, 0.6889, 0.9889], ["O", 0.051, 0.45, 0.0018], ["O", 0.4847, 0.0774, 0.8716], ["O", 0.2893, 0.813, 0.3706], ["O", 0.064, 0.6394, 0.4972], ["Nb", 0.0751, 0.2954, 0.9434], ["N", 0.6064, 0.8519, 0.9539], ["Nb", 0.5309, 0.7338, 0.8583], ["O", 0.9607, 0.0634, 0.2397], ["Nb", 0.7219, 0.1825, 0.5137], ["O", 0.526, 0.6435, 0.0245], ["O", 0.6861, 0.9588, 0.2699], ["O", 0.7606, 0.7024, 0.0527], ["O", 0.1506, 0.1481, 0.9198], ["O", 0.0291, 0.7254, 0.2331], ["Nb", 0.2939, 0.7984, 0.759], ["Nb", 0.7714, 0.947, 0.416], ["Nb", 0.7304, 0.6155, 0.7272], ["Nb", 0.3811, 0.6519, 0.1158], ["O", 0.6817, 0.4621, 0.1188], ["Hf", 0.5655, 0.4691, 0.9775], ["O", 0.276, 0.9531, 0.8384], ["O", 0.6111, 0.571, 0.8418], ["N", 0.1027, 0.5049, 0.2783], ["O", 0.8252, 0.289, 0.2421], ["O", 0.4216, 0.0093, 0.5668], ["Nb", 0.6625, 0.6756, 0.4284], ["O", 0.0981, 0.5662, 0.7574], ["Nb", 0.3149, 0.3455, 0.8019], ["N", 0.5117, 0.7255, 0.486]]}, "run_times": ["r²SCAN and HSE06 on the channel's crystal in our DFT code (4 atoms): 11 s on 16 vCPUs (Intel Xeon).", "melt and quench of the insulator on the channel with PET-MAD, 10 runs (284 atoms): 908 to 1,603 s each on 16 vCPUs (AMD EPYC).", "r²SCAN relaxation of the stack in our DFT code, 10 runs (374 atoms): 528 to 2,348 s each on 16 vCPUs (Intel Xeon).", "melt, quench and vibrations of the glass with PET-MAD, on its energy's gradient, 6 runs (99 atoms): 1,814 to 4,897 s each on 4 vCPUs (AMD EPYC, Intel Xeon).", "r²SCAN relaxation of the glass in our DFT code, 6 runs (99 atoms): 146 to 607 s each on 16 vCPUs (AMD EPYC, Intel Xeon).", "levels of the glass in our DFT code, once with HSE06 and twice with dielectric-dependent PBE0, 6 runs (99 atoms): 268 to 704 s each on 16 vCPUs (AMD EPYC, Intel Xeon)."]}